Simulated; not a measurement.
{"formula": "CeRu4Sb12", "space_group": "Im-3", "property": "relaxed structure and ground state", "method": {"name": "r²SCANh", "program": "dft", "in_general": "The crystal is relaxed with density functional theory in a plane-wave PAW code, using r²SCANh, a hybrid of r²SCAN with a tenth of exact exchange, with spin. DFT starts from a learned potential's guess (PET-MAD or PET-OMat) where that lies near the starting structure, and from the starting structure too where the guess goes far. A few collinear magnetic orders are tried wherever a moment survives, and the relaxation keeps the starting symmetry unless such an order lowers it. All this is at 0 K, for perfectly ordered crystals, without zero-point energy, spin–orbit coupling, a Hubbard U or long-range dispersion forces. Here r²SCAN relaxes each crystal first and searches its magnetic orders. r²SCANh then relaxes it again on a coarser k-mesh, and its energy is corrected to the usual mesh by the change that r²SCAN shows between the two. That leaves an error of about 2 meV per atom in an insulator, and up to 20 in a metal. Where both functionals give a crystal no moments and a gap of over 0.15 eV, and r²SCAN shows that the coarser mesh displaces its structure, that is corrected in the same way.", "caveats": ["Elemental Ce has several states of the f electrons in r²SCANh, and we haven't checked that the lowest is found. So a formation energy is less sure than usual."]}, "notes": ["Ce's 4f electrons are in the valence. Functionals often place such levels poorly, and we haven't tested r²SCANh on them.", "r²SCANh began from r²SCAN's result, and ran on a coarser k-mesh. Its energy is corrected to the usual mesh by the change that r²SCAN shows between the two, which in a metal leaves it uncertain by 5 to 20 meV per atom.", "Elemental Ce has several states of the f electrons in r²SCANh, and we haven't checked that the lowest is found. So a formation energy is less sure than usual."], "values": {"volume_Å3_per_atom": 23.63, "density_g_per_cm3": 8.29, "formation_energy_eV_per_atom": -0.469, "band_gap_eV": 0.0, "magnetic_order": "ferromagnetic", "net_spin_moment_μB_per_formula_unit": 0.51, "largest_atomic_spin_moment_μB": 1.05}, "structure": {"cell": {"a": 9.297}, "sites": [["Ce", "2a", 0, 0, 0], ["Ru", "8c", 0.25, 0.25, 0.25], ["Sb", "24g", 0, 0.1578, 0.3411]], "relaxed_in": "r²SCANh", "starting_structure": "a calculated one from the Materials Project", "before_relaxation": {"space_group": "Im-3", "cell": {"a": 9.377}, "sites": [["Ce", "2a", 0, 0, 0], ["Ru", "8c", 0.25, 0.25, 0.25], ["Sb", "24g", 0, 0.158, 0.3383]]}}, "notes_on_the_results": {"notes": ["Relaxed CeRu₄Sb₁₂: space group Im-3, 17 atoms in the primitive cell, 23.63 Å³ per atom, 8.29 g/cm³", "Neighbours: Ce has 12 Sb at 3.49 Å [distorted icosahedron]. Ru has 6 Sb at 2.62 Å [octahedron, angles 84 to 96°]. Sb has 2 Ru at 2.62 Å (125° apart), 2 Sb at 2.93 and 2.95 Å and 1 Ce at 3.49 Å.", "Formation energy: −0.469 eV per atom, from double hcp Ce (space group P6_3/mmc, ferrimagnetic in the lowest state that our search found in r²SCANh; r²SCANh puts this form 228 meV per atom lower than fcc Ce), hcp Ru (space group P6_3/mmc) and rhombohedral Sb (space group R-3m).", "Magnetism: ferromagnetic, with a net moment of 0.51 μB per formula unit (μ₀M = 0.015 T). The moments within atomic spheres, whose radii are about 0.4 of each atom's shortest bond and so grow with it, are Ce 1.05, Ru −0.05 μB. r²SCAN searched the magnetic orders from four collinear starts, and its best with opposed spins was then relaxed in r²SCANh too. In r²SCANh that lies 27 meV per Ce above parallel spins, give or take 850 on these k-meshes, which is too little to rank them. In r²SCAN itself, the best order with opposed spins lies 11.5 meV per Ce below parallel spins.", "r²SCAN had relaxed the crystal to 23.87 Å³ per atom.", "Band gap (r²SCANh): none, so it is a metal."]}, "run_times": {"this_calculation": ["r²SCAN single point, 6 runs: from 31 s (17 atoms, 2×2×2 k-mesh, spin-polarised) to 4.6 min (17 atoms, 3×3×3 k-mesh, spin-polarised) on 4 vCPUs, summing to 14 min.", "r²SCAN single point, 7 runs (spin-polarised): from 44 s (34 atoms, 54 k-points, light settings) to 16 min (34 atoms, 108 k-points) on 16 vCPUs, summing to 40 min.", "r²SCAN relaxation (17 atoms, 5×5×5 k-mesh, spin-polarised, 5 steps): 3.0 min on 16 vCPUs (Intel Xeon).", "r²SCANh single point, 2 runs (34 atoms, 4 k-points, spin-polarised): 6.5 to 7.8 min each on 32 vCPUs (AMD EPYC).", "r²SCANh single point, 2 runs (17 atoms, 2×2×2 k-mesh, spin-polarised): 2.0 to 3.8 min each on 16 vCPUs (AMD EPYC).", "PBEsol+U single point, 4 runs (spin-polarised): from 14 s to 81 s (both of those: 17 atoms, 2×2×2 k-mesh) on 4 vCPUs (AMD EPYC), summing to 3.4 min.", "PBEsol+U single point (34 atoms, 4 k-points, spin-polarised): 61 s on 16 vCPUs (Intel Xeon).", "PBEsol+U search for the lowest filling of the orbitals (34 atoms, 4 k-points, spin-polarised, light settings): 2.8 min on 16 vCPUs (AMD EPYC).", "PBEsol+U search for the lowest filling of the orbitals (17 atoms, 2×2×2 k-mesh, spin-polarised, light settings): 1.7 min on 4 vCPUs (AMD EPYC).", "r²SCANh relaxation (17 atoms, 2×2×2 k-mesh, spin-polarised, 5 steps): 7.3 min on 16 vCPUs (AMD EPYC).", "r²SCANh relaxation (34 atoms, 4 k-points, spin-polarised, 5 steps): 19 min on 32 vCPUs (AMD EPYC).", "Together these used 35 vCPU-hours."]}}